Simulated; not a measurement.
{"formula": "Sc2Ru5B2As", "space_group": "P4/mbm", "property": "electric field gradients and quadrupole couplings", "method": {"name": "r²SCAN", "program": "dft", "known_error": "In our tests on 74 crystals, 83 quadrupole couplings of various elements lay typically 10% from the measured ones, and within 25% four times in five, though small ones can be far off."}, "notes": ["The gradients are for atoms at rest. Vzz is the tensor's principal value of largest size. A coupling is the size of eQVzz/h, for the isotope's tabulated quadrupole moment Q (Stone, IAEA, INDC(NDS)-0833, 2021). A site's number counts its element's sites in the structure's order."], "caution": "Some of these results are doubtful; see the notes after them.", "structure": {"cell": {"a": 9.301, "c": 3.006}, "sites": [["Sc", "4g", 0.1734, 0.6734, 0], ["Ru", "2c", 0, 0.5, 0.5], ["Ru", "8j", 0.0713, 0.2118, 0.5], ["B", "4g", 0.3768, 0.8768, 0], ["As", "2a", 0, 0, 0]], "relaxed_in": "r²SCAN", "starting_structure": "a calculated one from the Alexandria database"}, "values": {"sites": {"Sc": {"Vzz_1e21_V_per_m2": -3.06, "asymmetry": 0.24, "isotope": "45Sc", "quadrupole_coupling_size_MHz": 16.3, "highest_NQR_line_MHz": 3.47}, "Ru1": {"Vzz_1e21_V_per_m2": 7.63, "asymmetry": 0.58, "isotope": "101Ru", "quadrupole_coupling_size_MHz": 84.9, "highest_NQR_line_MHz": 24.1}, "Ru2": {"Vzz_1e21_V_per_m2": 2.53, "asymmetry": 0.8, "isotope": "101Ru", "quadrupole_coupling_size_MHz": 28.1, "highest_NQR_line_MHz": 7.69}, "B": {"Vzz_1e21_V_per_m2": 0.03}, "As": {"Vzz_1e21_V_per_m2": 10.3, "asymmetry": 0.0, "Vzz_axis": "along c", "isotope": "75As", "quadrupole_coupling_size_MHz": 77.4, "highest_NQR_line_MHz": 38.7}}}, "ground_state": {"method": "r²SCAN", "program": "dft", "energy_above_hull_meV_per_atom": 45, "magnetic_order": "none"}, "notes_on_the_results": {"notes": ["By Löwdin's projections, As's p orbital along the axis of Vzz holds 1.04 electrons, and the two across it 1.23 each on average. These counts move charge from anions to cations, so they compare only between sites with like neighbours, and to about 0.03 electron. In our tests an imbalance of under 0.2 electron followed the gradient poorly.", "At Sc, Ru1, Ru2 and B, a coarser mesh of k-points may change the gradient by up to a quarter, or by 0.04 × 10²¹ V/m² where it is small.", "At B the asymmetry comes out as 0.30, and 11B's coupling and highest NQR line as 0.03 and 0.015 MHz. Only Vzz is given as a value, and it shows only that the gradient is near zero, since in a metal so small a one may be mostly the k-mesh's noise.", "Where the asymmetry is near 1, Vzz's sign and axis say little."]}, "run_times": {"this_property": ["r²SCAN single point with electric field gradients, 2 runs (20 atoms): 29 s (352 k-points) and 34 s (700 k-points) on 16 vCPUs (Intel Xeon).", "r²SCAN single point (20 atoms, 352 k-points): 28 s on 16 vCPUs (Intel Xeon).", "Together these used 24 vCPU-minutes."]}}